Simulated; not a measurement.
{"formula": "Fe2HfSb", "space_group": "Fm-3m", "property": "relaxed structure and formation energy", "method": {"name": "r²SCAN", "program": "dft", "known_error": "On magnetic metals in our tests, it missed measured formation enthalpies by 0.08 eV per atom and volumes by 2% on average. Its competing phases and elements may have used any of our builds. Put on one zero, their energies agreed within 0.13 meV per atom in nine of ten, but about one magnetic run in fifty ended in another state."}, "notes": ["A learned potential took the relaxation's first steps, and DFT finished it. No distortion of lower symmetry was looked for, except any that an order of spins or orbitals brings, so the crystal may be unstable against one.", "The values with spin–orbit coupling rest on a further run, with no atom moved and the spins started along c. All the others leave it out.", "The hull is built from a list of measured and predicted phases of these elements, in the same method. Most of those were relaxed by a learned potential and then loosely by DFT, which in a few left the potential's cell as it was.", "In our tests the cohesive energies of 22 transition metals missed by 0.4 eV per atom on average, and a compound carries its elements' errors in proportion.", "The states at the Fermi level are averaged over about 0.1 eV.", "r²SCAN puts the magnetic metals Cr, Fe and Co too low in energy beside many of their compounds, so one that has been made can seem unstable, most of all where that element is among its competing phases. In our tests, the formation energies of CoSb, Co₂P, Zr₂Co, HfCo₂, FeGe, FeSi and Cr₃Si lay about 0.1 to 0.2 eV per atom above measured ones, but those of Pt's alloys with Cr or Fe (CrPt₃, FePt, FePt₃ and Fe₃Pt) lay about as far below.", "r²SCAN can give a metal moments that are too large, or that the real one lacks, and can choose the wrong order."], "caution": "Some of these results are doubtful; see the notes after them.", "structure": {"cell": {"a": 6.233}, "sites": [["Fe", "8c", 0.25, 0.25, 0.25], ["Hf", "4a", 0, 0, 0], ["Sb", "4b", 0.5, 0.5, 0.5]], "relaxed_in": "r²SCAN", "before_relaxation": {"source": "a calculated one from the Alexandria database", "space_group": "Fm-3m", "cell": {"a": 6.203}, "sites": [["Fe", "8c", 0.25, 0.25, 0.25], ["Hf", "4a", 0, 0, 0], ["Sb", "4b", 0.5, 0.5, 0.5]]}}, "values": {"formation_energy_eV_per_atom": -0.093, "energy_above_hull_meV_per_atom": 219, "cohesive_energy_eV_per_atom": 4.65, "band_gap_eV": 0.0, "states_at_fermi_level_per_eV_per_atom": 0.29, "unenhanced_sommerfeld_coefficient_mJ_per_K2_per_mol_of_atoms": 0.69, "density_g_per_cm3": 11.3, "volume_Å3_per_atom": 15.13, "magnetic_order": "antiferromagnetic", "kind_of_order_is_decided_in_this_method": true, "net_moment_μB_per_formula_unit": 0.0, "formation_energy_with_spin_orbit_eV_per_atom": -0.092, "band_gap_with_spin_orbit_eV": 0.0, "states_at_fermi_level_with_spin_orbit_per_eV_per_atom": 0.29, "dimensions_of_bonding": 3, "is_polar": false, "nearest_neighbours_Å": {"Fe–Hf": 2.7, "Fe–Sb": 2.7}, "neighbours": {"Fe": "4 Hf at 2.70 Å, 4 Sb at 2.70 Å and 6 Fe at 3.12 Å", "Hf": "8 Fe at 2.70 Å and 6 Sb at 3.12 Å", "Sb": "8 Fe at 2.70 Å and 6 Hf at 3.12 Å"}, "lowest_mixture_of_other_formulas": [{"formula": "HfSb", "space_group": "Cmcm", "share_of_atoms": 0.5, "formation_energy_eV_per_atom": -0.624, "structure_is_from": "the Materials Project"}, {"formula": "Fe", "share_of_atoms": 0.5}], "energy_above_that_mixture_meV_per_atom": 219}, "notes_on_the_results": {"notes": ["The formation energy is relative to ferromagnetic bcc Fe, hcp Hf and rhombohedral Sb.", "Another structure of this formula, one built by analogy with a form of Ni₂HfSb, in space group P6_3/mmc, lies 26 meV per atom below the crystal. That structure has a formation energy of −0.119 eV per atom and 16.3 Å³ per atom, and is listed with 8 atoms in its primitive cell. On its own mesh of k-points, that structure's gap is zero in r²SCAN (a full calculation may find another magnetic order, and a gap that differs by about 1 eV).", "In its magnetic order, a distortion strains the crystal by up to 2.2%, which is averaged out in the structure that is given.", "Its electrons could fill whole bands, but these overlap the next by at least 1.80 eV."]}, "run_times": {"relaxation_and_ground_state": ["The learned potential PET-OMat, first guess at the structure, which DFT may not use (4 atoms): 12 s on 4 vCPUs (AMD EPYC).", "r²SCAN single point, 4 runs (4 atoms, spin-polarised): from 15 s (6×6×6 k-mesh) to 29 s (864 k-points, light settings) on 4 vCPUs (Intel Xeon), summing to 83 s.", "r²SCAN relaxation (4 atoms, 9×9×9 k-mesh, spin-polarised, 5 steps): 17 s on 4 vCPUs (Intel Xeon).", "r²SCAN relaxation, 3 runs (spin-polarised): from 12 s (4 atoms, 15×15×15 k-mesh, 5 steps) to 25 s (8 atoms, 294 k-points, 7 steps) on 16 vCPUs (Intel Xeon), summing to 59 s.", "r²SCAN single point, 14 runs: from 9 s (4 atoms, 9×9×9 k-mesh, spin-polarised, light settings) to 92 s (8 atoms, 720 k-points, spin-polarised) on 4 vCPUs (Intel Xeon), summing to 6.9 min.", "r²SCAN single point with band energies (8 atoms, 720 k-points, bands at 186 k-points, spin-polarised): 34 s on 16 vCPUs (Intel Xeon).", "r²SCAN single point with density of states (8 atoms, 245 k-points, 1,960-point k-mesh for the density of states, spin-polarised): 22 s on 16 vCPUs (Intel Xeon).", "r²SCAN+SOC single point with density of states (8 atoms, 245 k-points, 1,960-point k-mesh for the density of states): 80 s on 16 vCPUs (Intel Xeon).", "Together these used 87 vCPU-minutes."]}}